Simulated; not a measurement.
{"formula": "SrBiNbO6", "space_group": "P-31c", "property": "dielectric response", "method": {"name": "r²SCAN perturbation theory, at 0 K", "program": "dft", "known_error": "In our tests of r²SCAN on salts of Pb or Bi, without spin–orbit coupling, the static permittivity was typically 17% from the measured one and up to 68% (12 crystals), and no electronic permittivity under 10 was compared with a measurement."}, "notes": ["The indices and the reflectance, at normal incidence, hold well below the gap and above the vibrations, and the polarisability is by Clausius and Mossotti's relation. A single permittivity is a mean over directions, and the single index and the reflectance follow from the mean electronic permittivity. The principal indices are listed lowest first, and the birefringence is their spread.", "Tensors have x along a and y in the plane of a and b, and a Born tensor is that of the atom at its site's listed position, with a row for each direction of the field.", "The listed frequencies are harmonic, at Γ and transverse, with each degenerate set given once. Stability away from Γ wasn't calculated.", "The remaining notes are on the crystal's structure and ground state.", "The gap in r²SCAN is typically 20 to 30% too narrow, by our tests."], "caution": "Some of these results are doubtful; see the notes after them.", "values": {"static_permittivity": 19.4, "electronic_permittivity": 4.45, "ionic_permittivity": 14.9, "refractive_index": 2.11, "principal_refractive_indices": [1.763, 2.263, 2.263], "birefringence": 0.5, "reflectance_below_the_gap": 0.127, "electronic_polarisability_Å3_per_formula_unit": 17.6, "static_permittivity_tensor": [[23.2, 0, 0], [0, 23.2, 0], [0, 0, 11.7]], "electronic_permittivity_tensor": [[5.12, 0, 0], [0, 5.12, 0], [0, 0, 3.11]], "born_charges_e": [{"site": "Sr", "mean": 2.75, "tensor": [[2.54, -0.02, 0], [0.02, 2.54, 0], [0, 0, 3.17]]}, {"site": "Bi", "mean": 4.57, "tensor": [[5.63, 0, 0], [0, 5.63, 0], [0, 0, 2.45]]}, {"site": "Nb", "mean": 6.21, "tensor": [[7.57, 0, 0], [0, 7.57, 0], [0, 0, 3.49]]}, {"site": "O", "mean": -2.25, "tensor": [[-2.66, -1.02, -0.32], [-1.1, -2.59, -0.62], [0, -0.62, -1.52]]}], "infrared_active_frequencies_cm-1": [50, 104, 120, 122, 150, 215, 233, 251, 398, 460, 481, 484, 492, 566], "permittivity_that_each_adds": [1.15, 0.26, 1.01, 1.16, 0.54, 0.02, 7.07, 0.31, 1.96, 0.58, 0.29, 0.05, 0.5, 0.01], "other_optical_frequencies_cm-1": [45, 57, 84, 167, 179, 231, 239, 254, 255, 278, 407, 472, 478, 487, 569, 571, 574, 612, 688, 690], "highest_polar_longitudinal_frequency_cm-1": 644}, "structure": {"cell": {"a": 5.479, "c": 10.586}, "sites": [["Sr", "2b", 0, 0, 0], ["Bi", "2c", "1/3", "2/3", 0.25], ["Nb", "2d", "2/3", "1/3", 0.25], ["O", "12i", 0.0139, 0.386, 0.6436]], "relaxed_in": "r²SCAN", "starting_structure": "a calculated one from the Alexandria database"}, "ground_state": {"method": "r²SCAN", "program": "dft", "energy_above_hull_meV_per_atom": 87, "magnetic_order": "none"}, "notes_on_the_results": {"notes": ["The k-mesh may be coarse for the vibrations. It wasn't refined further, since a small error in their forces would change the static permittivity by under 4%.", "Of the 14.9 that the ions add to the mean permittivity, 7.07 comes from the vibration at 233 cm⁻¹ (kinetic energy 72% O and 26% Nb) and 1.96 from that at 398 cm⁻¹ (98% O). The lowest vibration that adds 0.1 or more is at 50 cm⁻¹ (50% Nb and 42% Bi), and adds 1.15. The polar vibrations' mean frequency, weighted by what each adds and taken over inverse squares, is 136 cm⁻¹.", "The lowest optical vibration's kinetic energy is 65% Bi and 33% Nb, and the highest one's 100% O.", "The structure's symmetry forbids piezoelectricity."]}, "run_times": {"this_property": ["r²SCAN DFPT Γ-point phonons, permittivity and Born charges with their ground state (18 atoms, 75 k-points, further k-points of its own for the field's response): 1.7 min on 16 vCPUs (Intel Xeon)."]}}